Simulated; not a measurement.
{"formula": "HgCdSe2", "space_group": "Pmn2_1", "property": "infrared spectrum", "method": {"name": "r²SCAN+rVV10, from the harmonic vibrations at Γ and the Born charges, with the response to a field in r²SCAN", "program": "dft", "known_error": "In our tests of r²SCAN on 200 measured infrared and Raman lines of 41 crystals, half of the frequencies were within 1.6% and nine in ten within 7%, soft ones worst, but no intensity was compared with a measurement."}, "notes": ["By symmetry, the optical modes are 4A2, seen in Raman spectra alone; and 7A1 + 3B1 + 7B2, seen in both Raman and infrared spectra.", "Only a few kinds of bond are examined in naming a mode's motion, so it may also stretch others.", "The lines are at their harmonic, transverse frequencies. Stability away from Γ wasn't calculated. Intensities are areas, averaged over directions and for a mole of the formula as it's written. A relative one has the largest as 100, and is null where symmetry forbids the line. Brackets give the direction of the field that is absorbed. Only the main shares of the kinetic energy are given.", "The remaining notes are on the crystal's structure and ground state.", "The ground state's two gaps alone don't show whether spin–orbit coupling has inverted the bands."], "caution": "Some of these results are doubtful; see the notes after them.", "structure": {"cell": {"a": 4.334, "b": 7.478, "c": 7.086}, "sites": [["Hg", "2a", 0, 0.085, 0], ["Cd", "2a", 0, 0.4171, 0.4987], ["Se", "2a", 0, 0.0841, 0.6236], ["Se", "2a", 0, 0.4206, 0.1254]], "relaxed_in": "r²SCAN+rVV10", "starting_structure": "a calculated one from the Alexandria database"}, "values": {"infrared_active_lines": 17, "strongest_line_cm-1": null}, "ground_state": {"method": "r²SCAN+rVV10", "program": "dft", "energy_above_hull_meV_per_atom": 18, "magnetic_order": "none"}, "notes_on_the_results": {"notes": ["In r²SCAN+rVV10 the least direct gap is only 0.15 eV, under our limit of 0.3 eV, below which the response to a field may not be converged. So the spectrum's numbers are only as calculated, and none but the number of lines counts as a value.", "The second strongest line, at 137 cm⁻¹, is 96% as strong as the strongest, so a small error could make them change places.", "The Born charges, as means over directions and each element's atoms, are 2.83 for Hg, 2.28 for Cd and −2.55 for Se.", "The lowest frequency is too near zero to tell whether the crystal would distort, since for such a vibration a real one under 20 cm⁻¹ can't be told from an imaginary one.", "Spin–orbit coupling more than halves the gap in r²SCAN+rVV10, so these values, which leave it out, may be far off.", "The remaining notes are on the crystal's structure and ground state.", "In r²SCAN+rVV10, a gap as narrow as this crystal's is often half the real one, or less."]}, "run_times": {"this_property": ["r²SCAN+rVV10 finite-difference Γ-point phonons with their ground state (8 atoms, 168 k-points): 1.9 min on 16 vCPUs (AMD EPYC).", "r²SCAN DFPT permittivity and Born charges with their ground state (8 atoms, 168 k-points, 1,539-point k-mesh for the density and further k-points of its own for the field's response): 79 s on 16 vCPUs (AMD EPYC).", "Together these used 51 vCPU-minutes."]}}